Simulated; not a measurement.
{"formula": "TiIr2Cu", "space_group": "P4/mmm", "property": "relaxed structure and formation energy", "method": {"name": "r²SCAN", "program": "dft", "known_error": "On alloys and other crystals with few anions or none in our tests, it missed measured formation enthalpies by 0.05 eV per atom and volumes by 1.5% on average. Its competing phases and elements may have used any of our builds. Put on one zero, their energies agreed within 0.13 meV per atom in nine of ten, but about one magnetic run in fifty ended in another state."}, "notes": ["The values with spin–orbit coupling rest on a further run, with no atom moved and the spins started along c. All the others leave it out.", "The hull is built from a list of measured and predicted phases of these elements, in the same method. Most of those were relaxed by a learned potential and then loosely by DFT, which in a few left the potential's cell as it was.", "In our tests the cohesive energies of 22 transition metals missed by 0.4 eV per atom on average, and a compound carries its elements' errors in proportion.", "The states at the Fermi level are averaged over about 0.1 eV.", "The formation energy is relative to ω-Ti (lower in r²SCAN than its usual form), fcc Ir and fcc Cu.", "Our list of phases has no other structure of this formula, so none was compared."], "caution": "Some of these results are doubtful; see the notes after them.", "structure": {"cell": {"a": 3.913, "c": 3.578}, "sites": [["Ti", "1a", 0, 0, 0], ["Ir", "2e", 0, 0.5, 0.5], ["Cu", "1c", 0.5, 0.5, 0]], "relaxed_in": "r²SCAN", "before_relaxation": {"source": "a calculated one from the Alexandria database", "space_group": "P4/mmm", "cell": {"a": 3.936, "c": 3.624}, "sites": [["Ti", "1a", 0, 0, 0], ["Ir", "2e", 0, 0.5, 0.5], ["Cu", "1c", 0.5, 0.5, 0]]}}, "values": {"formation_energy_eV_per_atom": -0.565, "energy_above_hull_meV_per_atom": 76, "cohesive_energy_eV_per_atom": 6.27, "band_gap_eV": 0.0, "states_at_fermi_level_per_eV_per_atom": 0.76, "unenhanced_sommerfeld_coefficient_mJ_per_K2_per_mol_of_atoms": 1.8, "density_g_per_cm3": 15.03, "volume_Å3_per_atom": 13.7, "magnetic_order": "ferromagnetic", "kind_of_order_is_decided_in_this_method": false, "net_moment_μB_per_formula_unit": 0.35, "formation_energy_with_spin_orbit_eV_per_atom": -0.562, "band_gap_with_spin_orbit_eV": 0.0, "states_at_fermi_level_with_spin_orbit_per_eV_per_atom": 0.84, "dimensions_of_bonding": 3, "is_polar": false, "nearest_neighbours_Å": {"Ir–Cu": 2.65, "Ti–Ir": 2.65}, "neighbours": {"Ti": "8 Ir at 2.65 Å and 4 Cu at 2.77 Å [cuboctahedron]", "Ir": "4 Ti at 2.65 Å, 4 Cu at 2.65 Å and 4 Ir at 2.77 Å [cuboctahedron]", "Cu": "8 Ir at 2.65 Å and 4 Ti at 2.77 Å [cuboctahedron]"}, "shortest_distances_of_other_pairs_Å": {"Ti–Ti": 3.58, "Cu–Cu": 3.58}, "lowest_mixture_of_other_formulas": [{"formula": "Ti3Ir5", "space_group": "Cmmm", "share_of_atoms": 0.5, "formation_energy_eV_per_atom": -0.89, "structure_is_from": "Alexandria"}, {"formula": "TiIr3", "space_group": "Pm-3m", "share_of_atoms": 0.25, "formation_energy_eV_per_atom": -0.782, "structure_is_from": "the Materials Project"}, {"formula": "Cu", "share_of_atoms": 0.25}], "energy_above_that_mixture_meV_per_atom": 76}, "notes_on_the_results": {"notes": ["DFT reaches this structure both by itself and after a learned potential has taken the relaxation's first steps. No distortion of lower symmetry was looked for, except any that an order of spins or orbitals brings, so the crystal may be unstable against one.", "The magnetic order is undecided, since the lowest states are too close to rank with confidence. DFT often gives a metal weak moments that the real one lacks, so this one's may not be real."]}, "run_times": {"relaxation_and_ground_state": ["The learned potential PET-MAD, first guess at the structure, which DFT may not use (4 atoms): 12 s on 4 vCPUs (AMD EPYC).", "r²SCAN single point, 20 runs: from 5 s (4 atoms, 588 k-points, light settings) to 40 s (8 atoms, 294 k-points, spin-polarised, light settings) on 4 vCPUs (AMD EPYC), summing to 6.3 min.", "r²SCAN single point (8 atoms, 1,872 k-points, spin-polarised): 19 s on 16 vCPUs (AMD EPYC).", "r²SCAN relaxation, 3 runs (4 atoms): from 11 s (250 k-points, spin-polarised, 4 steps) to 13 s (686 k-points, spin-polarised, 4 steps) on 4 vCPUs (AMD EPYC), summing to 37 s.", "r²SCAN relaxation, 4 runs (4 steps): from 9 s (4 atoms, 3,744 k-points) to 32 s (8 atoms, 1,872 k-points, spin-polarised) on 16 vCPUs (AMD EPYC), summing to 66 s.", "r²SCAN single point with band energies (4 atoms, 3,744 k-points, bands at 344 k-points, spin-polarised): 12 s on 16 vCPUs (AMD EPYC).", "r²SCAN single point with density of states (4 atoms, 2,662 k-points, spin-polarised): 29 s on 4 vCPUs (AMD EPYC).", "r²SCAN+SOC single point with density of states (4 atoms, 2,662 k-points): 28 s on 16 vCPUs (AMD EPYC).", "Together these used 64 vCPU-minutes."]}}